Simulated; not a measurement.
{"formula": "NaBa3O2", "space_group": "Cmcm", "property": "relaxed structure and formation energy", "method": {"name": "r²SCAN+rVV10", "program": "dft"}, "notes": ["The states at the Fermi level are averaged over about 0.1 eV.", "A label such as Ba1 counts that element's sites, in the structure's order.", "The formation energy is relative to bcc Na, bcc Ba and O₂ molecules.", "Our list of phases has no other structure of this formula, so none was compared.", "Without a U, r²SCAN+rVV10 can turn an insulating oxide or halide with moments into a metal."], "caution": "Some of these results are doubtful; see the notes after them.", "values": {"formation_energy_eV_per_atom": -1.848, "energy_above_hull_meV_per_atom": 51, "cohesive_energy_eV_per_atom": 4.1, "band_gap_eV": 0.0, "states_at_fermi_level_per_eV_per_atom": 0.25, "unenhanced_sommerfeld_coefficient_mJ_per_K2_per_mol_of_atoms": 0.58, "density_g_per_cm3": 3.08, "volume_Å3_per_atom": 41.91, "magnetic_order": "antiferromagnetic", "kind_of_order_is_decided_in_this_method": true, "net_moment_μB_per_formula_unit": 0.0, "dimensions_of_bonding": 3, "is_polar": false, "nearest_neighbours_Å": {"Ba–O": 2.41, "Na–Ba": 4.29}, "neighbours": {"Na": "8 Ba (4 at 4.29, 2 at 4.45 and 2 at 4.50 Å)", "Ba1": "4 O at 2.61 Å [BaO₄, all to one side, with angles of 78, 79 and 126°]", "Ba2": "2 O at 2.41 Å (85° apart), 5 Ba (1 at 3.79, 2 at 4.16 and 2 at 4.35 Å) and 4 Na (2 at 4.29, 1 at 4.45 and 1 at 4.50 Å)", "O": "4 Ba (2 at 2.41 and 2 at 2.61 Å) [OBa₄ tetrahedron, angles 98 to 120°]"}, "lowest_mixture_of_other_formulas": [{"formula": "NaBa2O", "space_group": "Cmme", "share_of_atoms": 0.667, "formation_energy_eV_per_atom": -1.433, "structure_is_from": "the Materials Project"}, {"formula": "BaO", "space_group": "Fm-3m", "share_of_atoms": 0.333, "formation_energy_eV_per_atom": -2.831, "structure_is_from": "the Materials Project"}], "energy_above_that_mixture_meV_per_atom": 51}, "structure": {"cell": {"a": 10.835, "b": 14.217, "c": 6.53}, "sites": [["Na", "4c", 0, 0.1703, 0.25], ["Ba", "4c", 0, 0.5834, 0.25], ["Ba", "8g", 0.2349, 0.9092, 0.25], ["O", "8e", 0.3477, 0, 0]], "relaxed_in": "r²SCAN+rVV10", "before_relaxation": {"source": "a calculated one from the Alexandria database", "space_group": "P2_1/m", "cell": {"a": 8.987, "b": 6.654, "c": 9.002, "beta": 105.11}, "sites": [["Na", "2e", 0.1747, 0.25, 0.3307], ["Ba", "2e", 0.14, 0.25, 0.8278], ["Ba", "2e", 0.5817, 0.25, 0.9166], ["Ba", "2e", 0.6766, 0.25, 0.3579], ["O", "4f", 0.3448, 0, 0.8469]]}}, "notes_on_the_results": {"notes": ["DFT reaches this structure both by itself and after a learned potential has taken the relaxation's first steps. No distortion of lower symmetry was looked for, except any that an order of spins or orbitals brings, so the crystal may be unstable against one.", "The hull is built from a list of measured and predicted phases of these elements, in the same method. Most of those were relaxed by a learned potential and then loosely by DFT, which in a few left the potential's cell as it was. Unlike the crystal, the competing phases and elements weren't searched for opposed orders of spins that no one atom holds, which could lower some of them.", "The crystal's relaxation began in space group P2_1/m with 12 atoms in the primitive cell, and ended within 0.03 Å of the higher symmetry of space group Cmcm.", "Through its 4 O, Ba1 shares edges with 4 Ba, and corners with 4 Ba (Ba–O–Ba 120°). Through its 2 O, Ba2 shares an edge with 1 Ba, and corners with 4 Ba (Ba–O–Ba 119 to 120°). That count leaves out Na.", "The relaxed crystal is itself among the listed phases, one from Alexandria.", "Each spin is spread over several atoms or lies between them. The spin density's absolute value adds up to 0.85 μB per formula unit, and the moments within atomic spheres, without their signs, to 0.02. The state that counts as parallel spins has a net moment of 0.93 μB per formula unit. DFT often gives a metal weak moments that the real one lacks, so this one's may not be real.", "In its magnetic order, a distortion shifts atoms by up to 0.02 Å, which is averaged out in the structure that is given.", "It has no gap, as the valence and conduction bands overlap, by at least 0.25 eV."], "on_the_method": {"known_error": "On compounds with a large volume per atom in our tests, it missed measured formation enthalpies by 0.06 eV per atom and volumes by 1.7% on average. Its competing phases and elements may have used any of our builds. Put on one zero, their energies agreed within 0.13 meV per atom in nine of ten, but about one magnetic run in fifty ended in another state."}}, "run_times": {"relaxation_and_ground_state": ["The learned potential PET-MAD, first guess at the structure, which DFT may not use (12 atoms): 14 s on 4 vCPUs (Intel Xeon).", "r²SCAN+rVV10 single point, 13 runs: from 14 s (12 atoms, 60 k-points, light settings) to 4.0 min (12 atoms, 60 k-points, spin-polarised, light settings) on 4 vCPUs, summing to 15 min.", "r²SCAN+rVV10 relaxation, 3 runs (12 atoms): from 26 s (200 k-points, 4 steps) to 70 s (90 k-points, spin-polarised, 7 steps) on 16 vCPUs (AMD EPYC), summing to 2.6 min.", "r²SCAN+rVV10 relaxation, 3 runs (12 atoms): from 52 s (32 k-points, spin-polarised, 3 steps) to 1.8 min (72 k-points, 6 steps) on 4 vCPUs, summing to 4.2 min.", "r²SCAN+rVV10 relaxation (12 atoms, 32 k-points, spin-polarised, 4 steps): 4 s on one H100 GPU.", "r²SCAN+rVV10 single point, 22 runs (spin-polarised): from 10 s (12 atoms, 36 k-points, light settings) to 6.2 min (24 atoms, 105 k-points) on 16 vCPUs (Intel Xeon), summing to 21 min.", "r²SCAN+rVV10 relaxation (24 atoms, 105 k-points, spin-polarised, 5 steps): 5.0 min on 16 vCPUs (Intel Xeon).", "r²SCAN+rVV10 single point with band energies, 3 runs (24 atoms, 105 k-points, spin-polarised): from 4.4 min (bands at 26 k-points) to 5.3 min (bands at 68 k-points) on 16 vCPUs (Intel Xeon), summing to 15 min.", "Together these used 13 vCPU-hours and 4 s of an H100."]}}